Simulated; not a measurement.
{"formula": "KCe2PaO6(O2)", "space_group": "P2/m", "property": "relaxed structure and formation energy", "method": {"name": "r²SCAN", "program": "dft", "known_error": "On compounds of Pa to Cm in our tests, with or without rVV10, it missed over 50 measured formation enthalpies by 0.07 to 0.08 eV per atom and 147 volumes by 2.2% on average. Its competing phases and elements may have used any of our builds. Put on one zero, their energies agreed within 0.13 meV per atom in nine of ten, but about one magnetic run in fifty ended in another state."}, "notes": ["A learned potential took the relaxation's first steps, and DFT finished it. No distortion of lower symmetry was looked for, except any that an order of spins or orbitals brings, so the crystal may be unstable against one.", "The values with spin–orbit coupling rest on a further run, with no atom moved. All the others leave it out. With Pa to Cm we haven't tested the coupling's effect on the formation energy against measurement, and it can differ much between functionals and between programs.", "The hull is built from a list of measured and predicted phases of these elements, in the same method. Most of those were relaxed by a learned potential and then loosely by DFT, which in a few left the potential's cell as it was.", "In our tests the cohesive energies of Th to Cm missed by up to 1 eV per atom.", "A label such as O1 counts that element's sites, in the structure's order.", "The formation energy is relative to bcc K, fcc Ce, tetragonal Pa and O₂ molecules.", "Our list of phases has no other structure of this formula, so none was compared.", "Few compounds of Pa have been made, so a missing competing phase is likelier than usual.", "Protactinium has no stable isotope, so this crystal is radioactive.", "Where empty 5f levels set the gap, that in r²SCAN can be far narrower than a hybrid functional's, and we haven't tested it against measurement.", "With spin–orbit coupling a gap in r²SCAN is usually too narrow, so it needn't be nearer the real one than the gap without."], "structure": {"cell": {"a": 3.774, "b": 8.382, "c": 5.446, "beta": 91.34}, "sites": [["K", "1a", 0, 0, 0], ["Ce", "2l", 0.5, 0.2728, 0.5], ["Pa", "1b", 0, 0.5, 0], ["O", "2m", 0.4298, 0, 0.6231], ["O", "2n", 0.4936, 0.5, 0.7591], ["O", "4o", 0.0087, 0.2843, 0.2528]], "relaxed_in": "r²SCAN", "before_relaxation": {"source": "a calculated one from the Alexandria database", "space_group": "P2/m", "cell": {"a": 3.801, "b": 8.435, "c": 5.48, "beta": 91.43}, "sites": [["K", "1a", 0, 0, 0], ["Ce", "2l", 0.5, 0.2738, 0.5], ["Pa", "1b", 0, 0.5, 0], ["O", "2m", 0.4338, 0, 0.6244], ["O", "2n", 0.4939, 0.5, 0.7596], ["O", "4o", 0.0084, 0.2853, 0.2531]]}}, "values": {"formation_energy_eV_per_atom": -3.191, "energy_above_hull_meV_per_atom": 74, "cohesive_energy_eV_per_atom": 6.35, "band_gap_eV": 1.44, "gap_is_direct": false, "least_direct_gap_eV": 1.52, "density_g_per_cm3": 6.54, "volume_Å3_per_atom": 14.36, "magnetic_order": "none", "formation_energy_with_spin_orbit_eV_per_atom": -3.201, "band_gap_with_spin_orbit_eV": 1.33, "least_direct_gap_with_spin_orbit_eV": 1.41, "dimensions_of_bonding": 3, "is_polar": false, "nearest_neighbours_Å": {"O–O": 1.45, "Ce–O": 2.27, "Pa–O": 2.27, "K–O": 2.65}, "neighbours": {"K": "8 O (2 at 2.65, 4 at 2.75 and 2 at 2.94 Å)", "Ce": "8 O (2 at 2.27, 4 at 2.37 and 2 at 2.40 Å)", "Pa": "8 O (4 at 2.27, 2 at 2.29 and 2 at 2.30 Å) [PaO₈ cube]", "O1": "1 O at 1.45 Å, 2 Ce at 2.40 Å and 2 K at 2.65 and 2.94 Å", "O2": "2 Pa at 2.29 and 2.30 Å and 2 Ce at 2.37 Å", "O3": "2 Ce at 2.27 and 2.37 Å, 1 Pa at 2.27 Å and 1 K at 2.75 Å"}, "shortest_distances_of_other_pairs_Å": {"K–K": 3.77, "Ce–Ce": 3.77, "Pa–Pa": 3.77, "Ce–Pa": 3.79, "K–Ce": 4.0}, "lowest_mixture_of_other_formulas": [{"formula": "CeO2", "space_group": "Fm-3m", "share_of_atoms": 0.5, "formation_energy_eV_per_atom": -3.718, "structure_is_from": "the Materials Project"}, {"formula": "KPaO3", "space_group": "Pm-3m", "share_of_atoms": 0.417, "formation_energy_eV_per_atom": -3.368, "structure_is_from": "the Materials Project"}, {"formula": "O2", "space_group": "C2/m", "share_of_atoms": 0.083, "formation_energy_eV_per_atom": -0.028, "structure_is_from": "the Materials Project"}], "energy_above_that_mixture_meV_per_atom": 74}, "notes_on_the_results": {"notes": ["Through its 8 O, Ce shares edges with 4 Ce and 4 Pa. Through its 8 O, Pa shares edges with 8 Ce and 2 Pa. That count leaves out K.", "No moments survive from a start with parallel spins.", "The band gap is indirect, from the zone-boundary point k = (0.5, 0, 0) to the zone-boundary point k = (0.5, 0.5, −0.5). The least direct gap lies at the zone-boundary point k = (0.5, 0.5, −0.5). Here k is in the reciprocal axes of the conventional cell."]}, "run_times": {"relaxation_and_ground_state": ["The learned potential PET-MAD, first guess at the structure, which DFT may not use (12 atoms): 16 s on 4 vCPUs (AMD EPYC).", "r²SCAN single point, 3 runs (12 atoms): from 8 s (36 k-points) to 20 s (210 k-points) on 4 vCPUs (Intel Xeon), summing to 42 s.", "r²SCAN relaxation (12 atoms, 60 k-points, 7 steps): 41 s on 4 vCPUs (Intel Xeon).", "r²SCAN single point with band energies (12 atoms, 60 k-points, bands at 126 k-points): 11 s on 16 vCPUs (Intel Xeon).", "r²SCAN single point with band energies, 2 runs (12 atoms, 60 k-points): 12 s (bands at 20 k-points) and 14 s (bands at 31 k-points) on 4 vCPUs (Intel Xeon).", "r²SCAN+SOC single point with band energies, 2 runs (12 atoms, 36 k-points): 9 s (bands at 13 k-points) and 25 s (with a search for the band edges over many further k-points) on 16 vCPUs (Intel Xeon).", "Together these used 20 vCPU-minutes."]}}